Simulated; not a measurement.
{"formula": "TaPd2Au2", "space_group": "C2/m", "property": "Mössbauer parameters", "of": {"nucleus": "197Au"}, "method": {"name": "r²SCAN", "program": "dft", "known_error": "Those of linear gold(I) were 11 to 38% too small, and those of square-planar gold(III) up to 1.9 mm/s off, most of all where the measured one is near zero."}, "notes": ["Spin–orbit coupling is left out, which can move the gradients at and beside Ta and Au. In our tests it moved some heavy elements' by next to nothing, and Bi's in Bi₂Se₃ by over half.", "Where the asymmetry is near 1, the signs and Vzz's axis say little.", "The line was fitted to shifts from −1.47 to +2.45 mm/s, so one outside that range may be further off."], "values": {"sites": {"Au": {"isomer_shift_mm_per_s": null, "quadrupole_splitting_mm_per_s": -0.75, "Vzz_1e21_V_per_m2": -6.14, "asymmetry": 0.96, "Vzz_axis": "at 48° to its shortest bond (to Au)"}}}, "structure": {"cell": {"a": 8.926, "b": 3.925, "c": 6.365, "beta": 133.85}, "sites": [["Ta", "2a", 0, 0, 0], ["Pd", "4i", 0.3963, 0, 0.186], ["Au", "4i", 0.2021, 0, 0.6026]], "relaxed_in": "r²SCAN", "starting_structure": "a calculated one from the Alexandria database"}, "ground_state": {"method": "r²SCAN", "program": "dft", "energy_above_hull_meV_per_atom": 0, "magnetic_order": "none"}, "notes_on_the_results": {"notes": ["The parameters are for atoms at rest. Velocities are for the γ ray of 77.3 keV. The splitting has the sign of eQVzz, for the ground level's tabulated quadrupole moment Q of +547 mb (Stone, IAEA, INDC(NDS)-0833, 2021).", "At Au the isomer shift comes out as +2.52 mm/s.", "By Löwdin's projections in the DFT code, Au's d orbitals hold 9.59 electrons, and dxy + dx²−y² − (dxz + dyz)/2 − dz² is −0.05, with z along the axis of Vzz. These counts move charge from anions to cations, so they compare only between sites with like neighbours, and to about 0.03 electron. A positive imbalance makes Vzz more positive, but uneven p orbitals, which aren't counted, often outweigh it.", "The isomer shift is against a source in Pt, from the density at the nucleus by a straight line that is fitted to the measured shifts of 12 sites. It misses those by nearly a fifth of their range, so the shift isn't given as a value."]}, "run_times": {"this_property": ["r²SCAN single point with electric field gradients (5 atoms, 4,860 k-points): 47 s on 16 vCPUs (Intel Xeon).", "r²SCAN single point with electric field gradients on a coarser k-mesh as a check (5 atoms, 2,400 k-points): 95 s on 4 vCPUs (Intel Xeon).", "r²SCAN single point (5 atoms, 1,215 k-points): 37 s on 4 vCPUs (AMD EPYC).", "Together these used 21 vCPU-minutes."]}}